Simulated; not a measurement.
{"formula": "Ca3Pd7Si4", "space_group": "C2/m", "property": "surface energy and work function", "of": {"face": "(0 1 0)", "termination": "Ca3Pd7Si4, with Ca3Pd7Si4 at 2.01 Å beneath it as cut"}, "method": {"name": "r²SCAN on a slab", "program": "dft", "known_error": "In our r²SCAN tests, work functions were 0.2 eV too low on average and up to 0.7 (37 faces of 16 crystals), and five elements' mean surface energies within 21% of measurement; compounds' are untested."}, "notes": ["The surface stress is rough: in our test on one face of a metal, it went from 0.8 to 1.9 N/m with the mesh and the thickness.", "The cut breaks 16.8 Ca–Pd (2.94 to 3.48 Å), 10.1 Ca–Si (2.99 to 3.11 Å), 10.1 Pd–Pd (2.85 to 3.00 Å) and 10.1 Pd–Si (2.40 to 2.58 Å) bonds per nm², for the two new faces together.", "The slab is bare and stoichiometric. A learned potential (PET-OMat) chose its cut and starting positions, from which r²SCAN relaxed it. A reconstruction may have been missed, and no other thickness was tried."], "structure": {"cell": {"a": 15.56, "b": 4.028, "c": 9.395, "beta": 125.49}, "sites": [["Ca", "2a", 0, 0, 0], ["Ca", "4i", 0.3309, 0, 0.3362], ["Pd", "2c", 0, 0, 0.5], ["Pd", "4i", 0.1702, 0, 0.4193], ["Pd", "4i", 0.3038, 0, 0.958], ["Pd", "4i", 0.4944, 0, 0.7307], ["Si", "4i", 0.1124, 0, 0.8322], ["Si", "4i", 0.3343, 0, 0.7245]], "relaxed_in": "r²SCAN", "starting_structure": "a calculated one from the Alexandria database", "slab": {"atoms": 84, "thickness_A": 12.1, "surface_cell": {"a": 9.39, "b": 12.67, "gamma": 88.4}}}, "values": {"surface_energy_J_per_m2": 1.26, "work_function_eV": 3.72, "tensile_surface_stress_averaged_over_directions_N_per_m": 1.4, "outer_atoms_move_out_from_slab_middle_A": {"Ca": {"least": -0.04, "greatest": 0.18}, "Pd": {"least": -0.24, "greatest": -0.02}, "Si": {"least": -0.11, "greatest": 0.11}}}, "ground_state": {"method": "r²SCAN", "program": "dft", "energy_above_hull_meV_per_atom": 42, "magnetic_order": "none"}, "run_times": {"this_property": ["The learned potential PET-OMat, first guess at the structure, which DFT may not use (14 atoms): 18 s on 4 vCPUs (AMD EPYC).", "The learned potential PET-OMat, screening and relaxations of candidate slabs, 4 runs (at most 112 atoms): from 51 s (1 face) to 7.8 min (14 faces) on 16 vCPUs (AMD EPYC), summing to 11 min.", "r²SCAN relaxation in a fixed cell (70 atoms, 15 k-points, cell with vacuum, 5 steps): 6 s on one H100 GPU.", "r²SCAN relaxation in a fixed cell, 4 runs (cell with vacuum): from 37 s (28 atoms, 45 k-points, 5 steps) to 3.2 min (56 atoms, 25 k-points, 10 steps) on 16 vCPUs, summing to 7.2 min.", "r²SCAN single point, 9 runs: from 26 s (14 atoms, 882 k-points) to 4.7 min (70 atoms, 35 k-points, cell with vacuum) on 16 vCPUs, summing to 19 min.", "Together these used 9.9 vCPU-hours and 6 s of an H100.", "These runs were for 5 cuts of its faces together."]}}